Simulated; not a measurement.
{"formula": "Bi3Se4", "space_group": "Cmmm", "property": "Bader charges", "method": {"name": "r²SCAN+rVV10, with Bader's analysis of the density", "program": "our DFT code", "known_error": "In our tests on over 100 crystals, our DFT code's and VASP's mean charges of an element differed by 0.01 e in the median, and by about 0.3 e at most, in perchlorates, where our DFT code's match a calculation with all the electrons."}, "notes": ["Sites are numbered by element in the order of the structure's list, and are given only where an element's atoms differ by 0.05 e or more.", "A Bader charge is not an oxidation state: in a salt it's usually smaller, and in an alloy it also counts how the atoms share the space.", "Our own script averages the atoms' charges, and gives any maximum of the density on a bond between two like atoms of a non-metal or metalloid to those atoms.", "Electrons between the atoms, as in an electride, count as an atom's unless the density has a maximum there.", "The values leave out spin–orbit coupling."], "caution": "The crystal's structure or ground state is in some doubt; see the notes after the results.", "structure": {"cell": {"a": 8.435, "b": 11.666, "c": 4.25}, "sites": [["Bi", "2a", 0, 0, 0], ["Bi", "4f", 0.25, 0.25, 0.5], ["Se", "4h", 0.2448, 0, 0.5], ["Se", "4i", 0, 0.2543, 0]], "relaxed_in": "r²SCAN+rVV10", "starting_structure": "a calculated one from the Alexandria database"}, "values": {"mean_charges_e": {"Bi": 1.0, "Se": -0.75}, "charges_of_unlike_sites_e": {"Bi1": 1.14, "Bi2": 0.94}, "mean_basin_volumes_Å3": {"Bi": 25.0, "Se": 33.4}}, "ground_state": {"method": "r²SCAN+rVV10", "program": "our DFT code", "energy_above_hull_meV_per_atom": 89, "magnetic_order": "none"}, "notes_on_the_results": {"notes": ["The remaining notes are on the crystal's structure and ground state.", "Another structure of this formula, one from Alexandria in space group R-3m, lies 13 meV per atom below the crystal.", "Spin–orbit coupling takes the ground state's density of states at the Fermi level from 0.39 to 0.28 per eV per atom."]}, "run_times": {"this_property": ["Our DFT code, r²SCAN+rVV10 single point with Bader charges (7 atoms, 432 k-points): 35 s on 4 vCPUs (AMD EPYC)."]}}